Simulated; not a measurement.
{"formula": "NaTlNpF6", "space_group": "P-31c", "property": "relaxed structure and formation energy", "method": {"name": "r²SCAN+U (U = 1 eV on Np)", "program": "dft", "known_error": "On 18 oxides and halides of Np and Pu in our tests, each left out of the fit of its elements' energies, it missed measured formation enthalpies by 0.04 eV per atom on average, but, partly against estimated enthalpies, it put some halides 0.05 to 0.27 too low."}, "notes": ["A learned potential took the relaxation's first steps, and DFT finished it. No distortion of lower symmetry was looked for, except any that an order of spins or orbitals brings, so the crystal may be unstable against one.", "The values with spin–orbit coupling rest on a further run, with no atom moved and the spins started along c. All the others leave it out.", "The hull is built from a list of measured and predicted phases of these elements, in the same method. Most of those were relaxed by a learned potential and then loosely by DFT, which in a few left the potential's cell as it was.", "The energies of the metals with a U, and of O₂, F₂ and Cl₂, each have a shift that is fitted to measured formation enthalpies.", "In our tests on halides, partly against estimated enthalpies, the method favoured trivalent Np too much, by up to 0.25 eV per atom, which bears on the energy above the hull.", "The formation energy is relative to bcc Na, hcp Tl, Np's fitted energy and F₂'s fitted energy.", "Our list of phases has no other structure of this formula, so none was compared.", "The moments on neptunium are the spins alone, without the orbital moment, which opposes the spin and is usually as large or larger. The real moments on neptunium, and their order, may be quite different, or they may vanish.", "Neptunium has no stable isotope, so this crystal is radioactive.", "The formation energy isn't corrected for spin–orbit coupling.", "In our tests on NpO₂ and PuO₂, the gap in r²SCAN+U was 0.9 to 1.4 eV too narrow (against the measured gaps in McCleskey et al., J. Appl. Phys. 113, 013515, 2013).", "With spin–orbit coupling a gap in r²SCAN+U is usually too narrow, so it needn't be nearer the real one than the gap without.", "r²SCAN+U can choose the wrong magnetic order, or give one to a crystal that really has none."], "caution": "Some of these results are doubtful; see the notes after them.", "structure": {"cell": {"a": 6.061, "c": 11.339}, "sites": [["Na", "2c", "1/3", "2/3", 0.25], ["Tl", "2b", 0, 0, 0], ["Np", "2d", "2/3", "1/3", 0.25], ["F", "12i", 0.0167, 0.3801, 0.647]], "relaxed_in": "r²SCAN+U (U = 1 eV on Np)", "before_relaxation": {"source": "a calculated one from the Alexandria database", "space_group": "P-31c", "cell": {"a": 6.167, "c": 11.326}, "sites": [["Na", "2c", "1/3", "2/3", 0.25], ["Tl", "2b", 0, 0, 0], ["Np", "2d", "2/3", "1/3", 0.25], ["F", "12i", 0.0235, 0.383, 0.6469]]}}, "values": {"formation_energy_eV_per_atom": -3.27, "energy_above_hull_meV_per_atom": 66, "band_gap_eV": 2.92, "gap_is_direct": true, "least_direct_gap_eV": 2.92, "density_g_per_cm3": 5.32, "volume_Å3_per_atom": 20.04, "magnetic_order": "ferromagnetic", "kind_of_order_is_decided_in_this_method": false, "net_moment_μB_per_formula_unit": 3.0, "band_gap_with_spin_orbit_eV": 2.7, "dimensions_of_bonding": 3, "is_polar": false, "nearest_neighbours_Å": {"Np–F": 2.18, "Na–F": 2.31, "Tl–F": 2.8}, "neighbours": {"Na": "6 F at 2.31 Å [NaF₆ octahedron, angles 75 to 97°]", "Tl": "6 F at 2.80 Å [TlF₆ octahedron]", "Np": "6 F at 2.18 Å [NpF₆ octahedron, angles 80 to 94°]", "F": "1 Np at 2.18 Å, 1 Na at 2.31 Å and 1 Tl at 2.80 Å"}, "shortest_distances_of_other_pairs_Å": {"Na–Np": 3.5}, "lowest_mixture_of_other_formulas": [{"formula": "Tl2NpF6", "space_group": "Cmcm", "share_of_atoms": 0.5, "formation_energy_eV_per_atom": -3.09, "structure_is_from": "the Materials Project"}, {"formula": "Na2NpF6", "space_group": "Immm", "share_of_atoms": 0.5, "formation_energy_eV_per_atom": -3.584, "structure_is_from": "our own calculations"}], "energy_above_that_mixture_meV_per_atom": 66}, "notes_on_the_results": {"notes": ["The lowest orders that were compared lie within 1 meV per magnetic atom of each other, so in this method the crystal would order only below about 10 K, if at all, unless other pairs of spins couple more strongly.", "Through its 6 F, Na shares edges with 3 Np, and corners with 6 Tl. Through its 6 F, Tl shares corners with 6 Na and 6 Np. Through its 6 F, Np shares edges with 3 Na, and corners with 6 Tl.", "The magnetic order is undecided, since the lowest states are too close to rank with confidence.", "Occupations of the f shells' natural orbitals, out of 1 for each spin, with U = 1 eV on Np: Np, majority 1.00 × 3, 0.12, 0.11 × 2, 0.00 and minority 0.10, 0.09 × 2, 0.03 × 3, 0.00. These 5f orbitals are found without spin–orbit coupling, which would mix them, so the real states are combinations of them.", "The electrons with a U may settle in several states, and this is the lowest that a search found in this cell.", "The band gap is direct, at Γ. Both edges of the gap belong to the majority spin. The conduction bands are as low at M, to within 0.01 eV."]}, "run_times": {"relaxation_and_ground_state": ["The learned potential PET-OMat, first guess at the structure, which DFT may not use (18 atoms): 10 s on 4 vCPUs (Intel Xeon).", "r²SCAN+U single point, 11 runs (18 atoms): from 11 s (32 k-points, light settings) to 5.2 min (32 k-points, spin-polarised) on 4 vCPUs, summing to 19 min.", "r²SCAN+U single point, 4 runs (36 atoms, 16 k-points, spin-polarised, light settings): 18 to 43 s each on 16 vCPUs, summing to 1.9 min.", "r²SCAN+U search for the lowest filling of the orbitals, 2 runs (18 atoms, 12 k-points, spin-polarised, light settings): 27 s to 2.3 min each on 4 vCPUs.", "r²SCAN+U relaxation, 3 runs (18 atoms, spin-polarised): from 61 s (144 k-points, 2 steps) to 71 s (32 k-points, 11 steps) on 16 vCPUs (Intel Xeon), summing to 3.3 min.", "r²SCAN+U single point with band energies, 2 runs (18 atoms, 144 k-points, spin-polarised): 28 s (bands at 38 k-points) and 28 s (bands at 23 k-points) on 16 vCPUs (Intel Xeon).", "r²SCAN+U single point with band energies (18 atoms, 32 k-points, bands at 10 k-points, spin-polarised): 28 s on 4 vCPUs (AMD EPYC).", "r²SCAN+U+SOC single point with band energies, 2 runs (18 atoms, 32 k-points): 82 s (bands at 10 k-points) and 5.9 min (with a search for the band edges over many further k-points) on 16 vCPUs (Intel Xeon).", "Together these used 5.1 vCPU-hours."]}}